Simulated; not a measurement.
{"formula": "La3GaO", "space_group": "Pm-3m", "property": "surface energy and work function", "of": {"face": "(1 1 1)", "terminations": ["O, with La3Ga at 1.44 Å beneath it as cut", "La3Ga, with O at 1.44 Å beneath it as cut"]}, "method": {"name": "r²SCAN+rVV10 on a slab", "program": "dft", "known_error": "In our r²SCAN tests, work functions were 0.2 eV too low on average and up to 0.7 (37 faces of 16 crystals), and five elements' mean surface energies within 21% of measurement; compounds' are untested."}, "notes": ["The surface stress is rough: in our test on one face of a metal, it went from 0.8 to 1.9 N/m with the mesh and the thickness.", "The cut breaks 13.9 La–Ga (3.53 Å), 13.9 La–La (3.53 Å) and 7.0 La–O (2.49 Å) bonds per nm², for the two new faces together.", "The slab's two sides differ, so its energy and stress are their means, and any pair of numbers is in the order of the terminations.", "The slab is bare and stoichiometric. A learned potential (PET-OMat) chose its cut and starting positions, from which r²SCAN+rVV10 relaxed it, with its middle held. A reconstruction may have been missed, and no other thickness was tried."], "caution": "Some of these results are doubtful; see the notes after them.", "structure": {"cell": {"a": 4.986}, "sites": [["La", "3c", 0, 0.5, 0.5], ["Ga", "1a", 0, 0, 0], ["O", "1b", 0.5, 0.5, 0.5]], "relaxed_in": "r²SCAN+rVV10", "starting_structure": "a calculated one, made by putting other elements into a structure from the Materials Project or the Crystallography Open Database and relaxing it with the learned potential PET-OMat", "slab": {"atoms": 25, "thickness_A": 14.4, "surface_cell": {"a": 7.05, "b": 7.05, "gamma": 60.0}}}, "values": {"mean_surface_energy_J_per_m2": 1.21, "work_function_eV": [3.43, 3.22], "mean_tensile_surface_stress_averaged_over_directions_N_per_m": 0.6, "outer_atoms_move_out_from_slab_middle_A": [{"O": -0.39}, {"La": 0.05, "Ga": -0.26}]}, "ground_state": {"method": "r²SCAN+rVV10", "program": "dft", "energy_above_hull_meV_per_atom": 1, "magnetic_order": "none"}, "notes_on_the_results": {"notes": ["Another cut of this face, which the learned potential puts about as low or lower, wasn't calculated to the end or failed a check."]}, "run_times": {"this_property": ["The learned potential PET-OMat, first guess at the structure, which DFT may not use (5 atoms): 9 s on 4 vCPUs (AMD EPYC).", "The learned potential PET-OMat, screening and relaxations of candidate slabs, 3 runs (at most 112 atoms): from 89 s (1 face) to 2.0 min (7 faces) on 16 vCPUs, summing to 5.1 min.", "r²SCAN+rVV10 relaxation in a fixed cell (15 atoms, 64 k-points, cell with vacuum, 4 steps): 42 s on 4 vCPUs (Intel Xeon 6975P-C).", "r²SCAN+rVV10 relaxation in a fixed cell, 3 runs (cell with vacuum): from 50 s (20 atoms, 48 k-points, 6 steps) to 6.3 min (50 atoms, 18 k-points, 9 steps) on 16 vCPUs (AMD EPYC), summing to 8.5 min.", "r²SCAN+rVV10 single point, 4 runs: from 28 s (5 atoms, 1,672 k-points) to 45 s (5 atoms, 1,472 k-points) on 4 vCPUs, summing to 2.5 min.", "r²SCAN+rVV10 single point, 4 runs: from 40 s (10 atoms, 920 k-points) to 3.6 min (50 atoms, 40 k-points, cell with vacuum) on 16 vCPUs (AMD EPYC), summing to 6.5 min.", "Together these used 5.6 vCPU-hours.", "These runs were for 4 cuts of its faces together."]}}